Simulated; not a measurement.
{"formula": "ZnPdF6", "space_group": "R-3", "property": "point defect", "of": {"defect": "F vacancy"}, "method": {"name": "HSE06 supercell at one k-point, with the atoms held where r²SCAN left them after a search in PBEsol, and corrected for its size, with a higher spin's energy counted from its closed shell's by a second code", "program": "VASP 6.6.1, with our DFT code for the band gap and the permittivities, our DFT code for the energy of a higher spin against its closed shell, and pydefect 0.10.1 for the correction", "known_error": "Seven anion vacancies' levels were 0.5 eV from measured ones on average. None of those checks against measurement had a state whose energy was counted from its closed shell's by a second code, as one is here."}, "notes": ["Charges from +1 to −1 were calculated, in a supercell of 64 atoms whose images lie 9.9 Å apart. There, at one mean-value k-point, away from Γ, VASP relaxed six defect structures with PBEsol, and then, with r²SCAN, the best at each charge that the defect held. A relaxation stops, often at its first step in the second functional, once it is predicted to gain under 4 meV more in the first or 8 meV in the second, and that gain is counted. One that runs out of steps may have up to 50 meV left. The size correction (after Kumagai and Oba) uses a static permittivity of 6.0 to 7.0 by axis.", "The remaining notes are on the crystal's structure and ground state.", "In our tests on compounds of Rh, Ir, Pd, Pt or Au with oxygen or a halogen, the gap in r²SCAN was typically 30 to 50% narrower than HSE06's, which may itself be too wide."], "caution": "Some of these results are doubtful; see the notes after them.", "structure": {"cell": {"a": 4.954, "c": 13.646}, "sites": [["Zn", "3a", 0, 0, 0], ["Pd", "3b", 0, 0, 0.5], ["F", "18f", 0.0102, 0.3594, 0.2485]], "relaxed_in": "r²SCAN", "starting_structure": "a measured one from the Crystallography Open Database"}, "values": {"host_band_gap_eV": 3.87, "stable_charges": [1, 0, -1], "transition_levels": [{"charges": "+1/0", "above_valence_band_eV": 1.15, "below_conduction_band_eV": 2.71}, {"charges": "0/-1", "above_valence_band_eV": 3.5, "below_conduction_band_eV": 0.36}]}, "ground_state": {"method": "r²SCAN", "program": "our DFT code", "energy_above_hull_meV_per_atom": 0, "magnetic_order": "none"}, "notes_on_the_results": {"notes": ["VASP then ran HSE06 on three of the defect's structures and on the perfect cell, with the atoms held. Those are the states that were stable in r²SCAN or might become so, and the hybrid hasn't tested any other charge. The valence-band top is the perfect cell's highest level, moved by r²SCAN's step from its k-point to the true top, and the gap of 3.9 eV is HSE06's by our DFT code.", "As the Fermi level rises through the gap, the defect's charge goes from +1 to 0, then −1. (+1/0) lies 1.15 eV above the valence-band top and 2.71 eV below the conduction-band bottom. (0/−1) lies 3.50 eV above the valence-band top and 0.36 eV below the conduction-band bottom.", "At a charge of +1, its nearest Pd (at first 1.92 Å away) moves about 0.1 Å outwards, and its nearest Zn (at first 2.01 Å away) moves about 0.3 Å outwards. At a charge of 0, with one unpaired electron and 74% of the atoms' spin on one Pd, its nearest Pd (at first 1.92 Å away) moves by under 0.05 Å on average, and its nearest Zn (at first 2.01 Å away) moves about 0.3 Å outwards. At a charge of −1, with two unpaired electrons and 71% of the atoms' spin on two Pd, its nearest Pd (at first 1.92 Å away) moves by under 0.05 Å on average, and its nearest Zn (at first 2.01 Å away) moves about 0.25 Å outwards.", "Where a closed shell's last filled and first empty orbitals lay close in energy and were at least partly localised, our DFT code relaxed it in r²SCAN both without spin and as a triplet. For the charge of +1, where they lay 0.48 eV apart, the triplet lies 0.32 eV higher than the closed shell. For the charge of −1, where they lay 0.14 eV apart, the triplet lies 0.21 eV higher than the closed shell once the spread carriers have moved with the band edges (0.25 eV lower before). So the spin at −1 is unsure in r²SCAN. Our DFT code then ran HSE06 on both spins, each held at its own structure in r²SCAN. The higher spin's energy is VASP's for the closed shell plus our DFT code's difference, and its atoms' spins are our DFT code's, by Hirshfeld's partition. In HSE06 the triplet at +1 is 0.69 eV higher than the closed shell. In HSE06 the triplet at −1 is 0.72 eV lower than the closed shell, and takes its place. At the closed shell's structure instead, the triplet lies 0.12 eV lower than the closed shell. No state with opposed spins and no net moment was sought.", "At a charge of +1, HSE06 leaves a force of 1.1 eV/Å, net of any in the perfect cell, on an atom, so that state might gain up to some tenths of an eV by relaxing.", "Each charge's spin was chosen at a k-point that splits degenerate levels, and in PBEsol unless another came close there or a triplet was run as above, so a higher one may be the true one.", "In the study in r²SCAN, the last electron at a charge of −1 is bound hardly more deeply, if at all, than one that traps itself in the perfect crystal, which gains 0.69 eV with its self-interaction avoided. So it may belong or pass to the host, and that charge may not be stable. In such a compound of Pd, HSE06's gap may be too wide as well as too narrow, and the levels' depths err with it."]}, "run_times": {"this_property": ["Our DFT code, r²SCAN single point (8 atoms, 100 k-points): 5 s on 4 vCPUs (AMD EPYC).", "Our DFT code, HSE06 single point with band energies (8 atoms, 100 k-points, bands at 1 k-point): 22 s on 16 vCPUs (AMD EPYC).", "Our DFT code, r²SCAN single point with band energies (8 atoms, 6×6×6 k-mesh, bands at 4 k-points): 6 s on 4 vCPUs (AMD EPYC).", "Our DFT code, r²SCAN DFPT Γ-point phonons, permittivity and Born charges with their ground state (8 atoms, 196 k-points, further k-points of its own for the field's response): 17 s on 16 vCPUs (AMD EPYC).", "pydefect, finite-size charge corrections, 13 runs: 2 to 4 s each on 4 vCPUs, summing to 30 s.", "Our DFT code, r²SCAN relaxation of a supercell's atoms, to compare its spins, 4 runs (63 atoms, 1 k-point): from 42 s (2 steps) to 20 min (spin-polarised, 12 steps) on 4 vCPUs (Intel Xeon), summing to 33 min.", "Our DFT code, HSE06 single point of a supercell, to compare its spins, 5 runs (63 atoms, 1 k-point): from 3.4 min to 11 min (spin-polarised) on 4 vCPUs (Intel Xeon), summing to 35 min.", "Its runs, timed or not, include those on the perfect crystal, and the semilocal search for the defect's structures."]}}